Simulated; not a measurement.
{"property": "binding of a point defect to a dislocation", "host": "AlN", "host_structure": "wurtzite", "dislocation": "threading screw (c-type) dislocation", "burgers_vector": "[0001], 4.98 Å long", "line": "[0001]", "form": "a bonding from a further search", "defect": "Se in place of N", "series": ["Substitutes for N, and its vacancy, at the threading screw (c-type) dislocation in AlN, by defect", "Se in place of N at the dislocations of AlN, by dislocation"], "definition": "The defect's energy in the perfect crystal less that at its best place found at the core, each over the same cell without it, so that a positive value means attraction. The defect is defined by the atoms added and removed, and may take any shape. The main value has the Fermi level at the middle of each method's own gap, and on each side the charge that HSE06 makes stable there, among those found. The cores' own bands keep their filling.", "cell": "A periodic cell of 672 atoms, 10.0 Å long along the line, has two straight dislocations of opposite sign. Each lies 19 Å from the nearest other, and the cell was strained to cancel its mean stress, except along the line. One dislocation takes the defect.", "method": "Plane-wave PAW DFT in our DFT code, at 0 K, with no vibrations or spin–orbit coupling. Every run has a cutoff of 330 eV (the middle of its fade, and below the program's default for many elements) and Gaussian smearing of 0.01 eV. r²SCAN relaxed the structures, at its own lattice. The values in HSE06 and a dielectric-dependent r²SCAN hybrid (23.6% exact exchange, which is 1/ε∞ in r²SCAN) are single points on those. Each supercell's energy follows our DFT code's search for lower electronic states, magnetic ones included. The reference is a perfect supercell of 672 atoms with the same length along the line. Forces are under 0.02 eV/Å, at the k-point (¼, ¼, ¼). Charged cells have Kumagai and Oba's correction, with r²SCAN's static permittivity (a mean of 8.2), and the two cells are aligned by the potential at the atoms farthest from the cores. A charge counts only where our own test finds its carriers bound to the defect, and not spread through the cell or along a core. A carrier that only a hybrid's own relaxation would trap is missed.", "search": "At the core the learned potential PET-MAD made 62 relaxations, from unlike sites and from random leaps. At each charge of the main search another learned potential relaxed 42 starts. DFT relaxed 11 structures: the lowest of those and some sites picked for their strain or bonding, and at other charges its own lowest. The perfect crystal was searched likewise, with 3 in DFT.", "known_errors": "This kind of calculation missed its small check against measurements. In Si, r²SCAN binds neutral O 44% and neutral B 90% more strongly than measured, and neutral Au 53% more weakly, though measurements average over sites. A weaker check of sites, mostly against images of nitride alloys, passed with 9 of 10: in eight cases in GaN, AlN and diamond (four from one experiment) r²SCAN puts the solute on the observed side of the core, as its size alone would, and in GaN it picks the dislocation that gathers more Al, but not the one that gathers more Mg. Binding energies in other hosts, and the charge levels, are unchecked. In 15 repeats, a cell with 1.8 times the atoms changed r²SCAN's binding by 0.025 eV (3%) on average, and by up to 0.08 eV (20%) for a charged dopant in GaAs. In 5, a longer line changed it by 0.016 eV (1%) on average. In 29 random cases, two searches from different seeds, one twice as wide and neither with exchanges of atoms, gave main values within 0.05 eV in 25. For a vacancy and an interstitial in SiC they differed by 0.6 and 0.7 eV (19 and 66%). In 6 cases the energy at some charge differed by over 0.1 eV, so the other charges and the levels are less sure. On 67 bindings in 14 semiconductors, r²SCAN in VASP differed by 0.024 eV (2%) on average, and at most by 0.18 eV (43%), for Cu in InP. That leaves out five in which VASP ended in another spin state, and those in which it gave no value. In 58 tests of r²SCAN, PBEsol and RPBE on small cells, these settings gave forces within 0.5% of those at 600 eV with the default cores.", "charge": {"at_the_core": 1, "in_the_perfect_crystal": 1}, "binding_energy_eV": {"dielectric-dependent r²SCAN hybrid": 4.28}, "by_charge": {"+2": {"r²SCAN at the core": "4 Al + 2 N at 2.46–2.83 Å, 1.0 μB, but not stable while the clean core is neutral, so the core itself may hold these carriers", "r²SCAN in the perfect crystal": "not calculated"}, "+1": {"r²SCAN at the core": "5 Al + 3 N at 2.48–3.06 Å, 0.0 μB", "r²SCAN in the perfect crystal": "4 Al at 2.28–2.34 Å, 0.0 μB"}, "0": {"r²SCAN at the core": "6 Al + 2 N at 2.45–2.92 Å, 1.0 μB, but not stable while the clean core is neutral, so the core itself may hold these carriers", "r²SCAN in the perfect crystal": "4 Al at 2.28–2.37 Å, 1.0 μB"}}, "charge_levels": {"about": "Transitions between the charges that count, in eV above the perfect crystal's valence edge, so with no shallow, hydrogen-like ones. HSE06 has only the charges that r²SCAN makes stable, or nearly so, in or near its gap, at the core or in the crystal. The core's are given only within the window in which the clean core stays neutral, as judged by the clean array's bands and by opening or forming a bond to trap two carriers, with like trials of one. Here it's narrowed by a deeper trap, which separate runs found by relaxing a guest's charged form without the guest.", "r²SCAN": {"crystal's_gap": 4.91, "in_the_perfect_crystal": {"+1/0": 4.6}, "window": [1.14, 3.24]}, "HSE06": {"crystal's_gap": 5.59, "in_the_perfect_crystal": {"+1/0": 5.23}, "window": [1.78, 3.77]}}, "by_place": {"about": "r²SCAN's binding at each unlike place that it relaxed, with the charge +1 there and in the perfect crystal.", "columns": ["x from the core's middle (Å)", "y", "the clean site's volume (% over the crystal's)", "nearest atoms", "binding (eV)"], "rows": [[-0.8, -1.5, 24.5, "5 Al + 3 N at 2.48–3.06 Å"], [-2.6, 1.0, 5.2, "4 Al + 2 N at 2.41–2.88 Å", 3.02], [0.0, -0.1, 2.0, "5 Al + 3 N at 2.38–2.84 Å", 1.62], [9.3, 9.9, 0.2, "4 Al at 2.28–2.34 Å", 0.11, "between the dislocations"], [-1.8, -2.0, -9.0, "4 Al + 2 N at 2.22–2.66 Å", -1.44]]}, "structures_in_r²SCAN": {"about": "Of the main states. Atoms are given in Å from the guest, with z along the line, and at the core y normal to {1-100}. The crystal's nearest neighbours are 1.89 Å apart. A Löwdin charge depends on its basis, and suits only a comparison of the two places.", "clean_core": {"period_ang": 9.96, "in_9.96_ang_of_line": {"rings_of_3_4_5_or_7_atoms": {"4": 4}, "atoms_without_their_four_usual_neighbours": {"Al bonded to 3 N": 4, "N bonded to 3 Al": 4}}, "shortest_and_longest_bonds_ang": {"Al–N": [1.75, 2.12]}, "least_and_greatest_bond_angle_deg": [82, 162]}, "at_the_core": {"ang_from_the_core's_middle": 1.7, "clean_site's_Voronoi_volume_percent_over_the_crystal's": 24.5, "clean_site's_neighbours": {"Al": 3}, "electron's_potential_energy_at_the_clean_site_over_the_far_atoms'_eV": 0.49, "nearest_atoms": "5 Al + 3 N at 2.48–3.06 Å", "ang_off_its_site": 0.7, "host_atoms_that_moved_over_0.3_bonds": 1, "Lowdin_charge_e": -0.11, "moment_added_to_the_cell_muB": 0.0, "charge_correction_eV": 0.05, "atoms": ["Se 0.00 0.00 0.00", "Al -2.35 0.79 -0.04", "Al -0.67 -2.25 0.92", "Al 2.47 -0.39 -0.55", "Al 1.33 0.75 2.06", "N -2.19 0.52 1.90", "Al -1.01 -0.21 -2.77", "N 2.64 -0.31 1.33", "N 0.43 0.79 -2.93", "Al 0.91 2.95 0.52", "N -0.77 -2.03 -2.33", "N 0.95 -3.04 0.59", "Al 0.80 -2.93 -1.33", "Al -0.75 -0.48 3.23", "N 0.71 2.97 -1.39"]}, "in_the_perfect_crystal": {"nearest_atoms": "4 Al at 2.28–2.34 Å", "ang_off_its_site": 0.06, "host_atoms_that_moved_over_0.3_bonds": 0, "Lowdin_charge_e": -0.15, "moment_added_to_the_cell_muB": 0.0, "charge_correction_eV": 0.06, "atoms": ["Se 0.00 0.00 0.00", "Al -1.85 1.07 0.79", "Al 1.85 1.07 0.79", "Al 0.00 -2.14 0.79", "Al 0.00 0.00 -2.34", "N 1.60 0.93 -2.51", "N 0.00 -1.85 -2.51", "N -1.60 0.93 -2.51", "Al 0.00 0.00 3.14", "N 3.19 0.01 0.07", "N -3.19 0.01 0.07", "N -1.60 2.75 0.07", "N 1.58 -2.76 0.07", "N 1.60 2.75 0.07", "N -1.58 -2.76 0.07", "N -1.59 0.92 2.63", "N 0.00 -1.84 2.63", "N 1.59 0.92 2.63"]}}, "run_times": ["r²SCAN relaxation of the host alone in the dipole's cell, with a search for lower electronic states, in our DFT code (672 atoms): 553 s on 16 vCPUs (AMD EPYC).", "a search of a defect's sites and shapes, with the learned potential PET-MAD, 2 runs (672 atoms): 230 to 392 s each on 16 vCPUs (AMD EPYC).", "r²SCAN relaxation of the defect in the dipole's cell, with a search for lower electronic states, in our DFT code, 11 runs (672 atoms): 24 to 79 s each on one H100.", "relaxations with a learned potential, and not DFT, 7 runs (672 atoms): 5 to 28 s each on one shared H100.", "r²SCAN relaxation of the host after the guest has left, in the dipole's cell, with a search for lower electronic states, in our DFT code, 5 runs (672 atoms): 23 to 36 s each on one H100.", "HSE06 single point of the defect in the dipole's cell, with a search for lower electronic states, in our DFT code, 3 runs (672 atoms): 46 to 66 s each on one H100.", "HSE06 single point of the host alone in the dipole's cell, with a search for lower electronic states, in our DFT code (672 atoms): 37 s on one H200.", "r²SCAN relaxation of carriers that the clean core traps, in the dipole's cell, with a search for lower electronic states, in our DFT code, 11 runs (672 atoms): 645 to 8,561 s each on 16 vCPUs (AMD EPYC, Intel Xeon).", "r²SCAN relaxation of the host after the guest has left, in the dipole's cell, with a search for lower electronic states, in our DFT code, 3 runs (672 atoms): 529 to 1,340 s each on 16 vCPUs (AMD EPYC, Intel Xeon).", "HSE06 single point of carriers that the clean core traps, in the dipole's cell, with a search for lower electronic states, in our DFT code, 4 runs (672 atoms): 1,423 to 1,816 s each on 32 vCPUs (AMD EPYC 9755, Intel Xeon).", "dielectric-dependent r²SCAN hybrid single point of the defect in the dipole's cell, with a search for lower electronic states, in our DFT code (672 atoms): 57 s on one H100.", "dielectric-dependent r²SCAN hybrid single point of the host alone in the dipole's cell, with a search for lower electronic states, in our DFT code (672 atoms): 53 s on one H200.", "r²SCAN relaxation of the host alone in the perfect supercell, with a search for lower electronic states, in our DFT code (672 atoms): 371 s on 16 vCPUs (AMD EPYC).", "r²SCAN relaxation of the defect in the perfect supercell, with a search for lower electronic states, in our DFT code, 3 runs (672 atoms): 24 to 47 s each on one H100.", "HSE06 single point of the defect in the perfect supercell, with a search for lower electronic states, in our DFT code, 2 runs (672 atoms): 47 to 57 s each on one H100.", "HSE06 single point of the host alone in the perfect supercell, with a search for lower electronic states, in our DFT code (672 atoms): 45 s on one H200.", "dielectric-dependent r²SCAN hybrid single point of the defect in the perfect supercell, with a search for lower electronic states, in our DFT code (672 atoms): 60 s on one H100.", "dielectric-dependent r²SCAN hybrid single point of the host alone in the perfect supercell, with a search for lower electronic states, in our DFT code (672 atoms): 54 s on one H200."]}